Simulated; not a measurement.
{"formula": "K2GeSe3", "space_group": "P-1", "property": "doping limits", "method": {"name": "r²SCAN+rVV10 supercells of the charged native defects, at one k-point, corrected for their size, and set against HSE06's band edges", "program": "VASP 6.6.1, with our DFT code for the band edges and the permittivity, and pydefect 0.10.1 for the correction", "known_error": "Where two crystals' limits differed by 0.75 eV or more, the one with the lower value had reached the higher measured carrier density in 26 of 26 p-type pairs, mostly against three oxides, and 36 of 47 n-type ones, and in wide gaps the limits can be too hopeful by 0.7 eV or more."}, "notes": ["A limit is the Fermi level at which the first of these native defects costs nothing, and says nothing of whether a dopant dissolves or is shallow.", "The remaining notes are on the crystal's structure and ground state.", "The gap in r²SCAN+rVV10 is typically 20 to 30% too narrow, by our tests."], "caution": "Some of these results are doubtful; see the notes after them.", "structure": {"cell": {"a": 6.811, "b": 7.371, "c": 8.497, "alpha": 74.47, "beta": 72.64, "gamma": 66.77}, "sites": [["K", "2i", 0.1004, 0.2023, 0.1176], ["K", "2i", 0.3563, 0.5368, 0.3146], ["Ge", "2i", 0.3594, 0.0596, 0.6872], ["Se", "2i", 0.1564, 0.3874, 0.716], ["Se", "2i", 0.2761, 0.9552, 0.4705], ["Se", "2i", 0.3708, 0.8132, 0.921]], "relaxed_in": "r²SCAN+rVV10", "starting_structure": "a calculated one from the Materials Project"}, "values": {"host_band_gap_eV": 2.67, "p_type_limit_above_valence_band_eV": null, "n_type_limit_below_conduction_band_eV": 0.31, "growth_for_these_limits": "the best for each doping"}, "ground_state": {"method": "r²SCAN+rVV10", "program": "our DFT code", "energy_above_hull_meV_per_atom": 0, "magnetic_order": "none"}, "notes_on_the_results": {"notes": ["The limits are from vacancies of K, Ge and Se; the vacancy of a whole Ge₂Se₆ ion; interstitial K, Ge and Se; the antisites Se on K, Se on Ge, K on Se, Ge on K and Ge on Se. Net charges are in brackets, with any spin. With its electrons paired, each is taken at its usual charges, or, if it has none, at growing charges of both signs, up to one that is too great for it, and beyond 4 only as far as its ions' full charges lead. Unpaired electrons are tried where one of those states has a level for them. A listed state needn't be the defect's stable one anywhere in the gap, and at a high charge may include carriers that the host traps beside it. No molecular ion was calculated as an interstitial. The supercell has 48 atoms, and its images lie 11.6 Å apart. There, at one mean-value k-point, away from Γ, VASP relaxed 86 defect structures with PBEsol, and then, with r²SCAN+rVV10, each defect's best at each charge that it held. A relaxation stops, often at its first step in the second functional, once it is predicted to gain under 4 meV more in the first or 8 meV in the second, and that gain is counted. One that runs out of steps may have up to 50 meV left. The size correction (after Kumagai and Oba) uses a static permittivity of 6.7 to 8.1 by axis.", "Aligned by the mean electrostatic potential, HSE06's valence-band top lies 0.32 eV below r²SCAN+rVV10's, and its conduction-band bottom 0.32 eV above r²SCAN+rVV10's, whose gap is 2.03 eV with the supercell's settings. The chemical potentials are bounded by the crystal's competing phases, calculated in our DFT code with r²SCAN+rVV10 at 0 K. Any lower form of its own formula is ignored.", "p-type limit: not settled, since the whole cell rearranged around one form of interstitial Ge (4+), Se on K (3+), one form of K on Se (3+) and one form of K on Se (2+, spin 1/2), which might pin first. The structures that did settle put it at −0.23 eV or more, counted from the valence-band top into the gap. Only with the Fermi level at that value would Se on K (2+, spin 1/2) and Ge on K (3+) cost nothing. This is with chemical potentials, counted from the elements at 0 K, of −2.26 eV for K, −1.12 eV for Ge and −0.14 eV for Se, in equilibrium with solid K₄GeSe₄ from the Materials Project.", "In that growth, with the Fermi level at the valence-band top, the formation energies, in the order in which the donors would pin it, are 0.45 eV for Se on K (2+, spin 1/2), 0.68 eV for Ge on K (3+), 0.47 eV for Ge on K (2+, spin 1/2), 0.50 eV for the Se vacancy (2+), 0.58 eV for Se on Ge (2+), 0.91 eV for interstitial Ge (3+, spin 1/2), 1.27 eV for the Ge₂Se₆ vacancy (4+), 0.67 eV for interstitial Ge (2+), 0.35 eV for Ge on K (+), 0.36 eV for Se on K (+), 1.14 eV for K on Se (3+), 1.74 eV for Ge on K (4+, spin 1/2), 0.50 eV for interstitial K (+), 2.08 eV for interstitial Ge (4+), 1.34 eV for K on Se (2+, spin 1/2), 0.70 eV for the Se vacancy (+, spin 1/2), 0.75 eV for Se on Ge (+, spin 1/2), 1.42 eV for K on Se (+) and 2.00 eV for interstitial Ge (+, spin 1/2). Where a defect costs more at a greater charge, by these energies it never takes that charge with the Fermi level in the gap. For a lower form of K on Se (+) there is only a rough estimate from PBEsol, by which it would pin the Fermi level later. Se on K (2+, spin 1/2) has 5 Se at 2.40 to 3.24 Å and 1 Ge at 3.48 Å, where K had 7 Se at 3.28 to 3.87 Å and 1 Ge at 3.79 Å (of which 2 Se are now 3.55 to 4.28 Å away), and lies 0.4 Å off the site, and one Se atom has moved 1.0 Å towards the defect's site.", "n-type limit: 0.31 eV, counted from the conduction-band bottom into the gap. With the Fermi level there, the K vacancy (−) costs nothing. This is in the growth that favours n-type doping most, with chemical potentials, counted from the elements at 0 K, of −2.12 eV for K, −0.30 eV for Ge and −0.50 eV for Se, in equilibrium with solid K₃GeSe₃ from the Materials Project and solid K₄Ge₂Se₅ (structure by analogy).", "In that growth, with the Fermi level at the conduction-band bottom, the formation energies, in the order in which the acceptors would pin it, are −0.31 eV for the K vacancy (−), 0.60 eV for Se on K (3−), 0.58 eV for the Se vacancy (2−), 1.61 eV for the Ge vacancy (3−, spin 1/2), 1.09 eV for interstitial Se (2−), 1.11 eV for Ge on Se (2−), 2.24 eV for the Ge vacancy (4−), 1.17 eV for Se on K (2−, spin 1/2), 0.84 eV for the Se vacancy (−, spin 1/2), 0.90 eV for Se on K (−), 1.43 eV for interstitial Se (−, spin 1/2) and 2.36 eV for K on Se (−). Where a defect costs more at a greater charge, by these energies it never takes that charge with the Fermi level in the gap. For a lower form of interstitial Se (2−), a lower form of K on Se (−) and K on Se (3−) there is only a rough estimate from PBEsol, by which each would pin the Fermi level later. Around the K vacancy (−), its 7 nearest Se (at first 3.28 to 3.87 Å away) move by up to 0.3 Å outwards and 0.2 Å inwards, and its nearest Ge (at first 3.79 Å away) moves by under 0.05 Å on average.", "HSE06 often falls short in a gap this wide. DD-RSH-CAM, a hybrid whose exact exchange follows the crystal's screening in r²SCAN, puts the band edges 3.6 eV apart, by our DFT code and without spin–orbit coupling. With its edges in place of HSE06's, the same defects would give an n-type limit of 0.76 eV. In our tests on four oxides and nitrides, published n-type limits lay within about 0.2 eV of DD-RSH-CAM's, and three p-type ones between the two hybrids'.", "Ge on Se (−) is left out, since it doesn't hold that charge here, and gives electrons to the conduction band or to distant atoms. Whether a defect holds a charge was tested only in PBEsol or r²SCAN, so a state that is left out might be held with the Fermi level between r²SCAN's band edge and HSE06's. The n-type limit lies beyond r²SCAN's own band edge, so such a state could pin the Fermi level sooner. A hole or an electron in a wide orbital that is made of a band's own states is taken to move with that band's edge from r²SCAN to HSE06. The formation energies above include that change, which is 0.32 eV for Ge on K (4+, spin 1/2)."]}, "run_times": {"this_property": ["Our DFT code, r²SCAN single point, 2 runs (12 atoms): 11 s (36 k-points) and 33 s (120 k-points) on 4 vCPUs (Intel Xeon 6975P-C).", "Our DFT code, r²SCAN single point with band energies, 2 runs (12 atoms): 13 s (60 k-points, bands at 4 k-points) and 25 s (36 k-points, bands at 106 k-points) on 4 vCPUs.", "Our DFT code, r²SCAN single point with band energies, 2 runs (12 atoms, 36 k-points): 9 s (bands at 45 k-points) and 24 s (bands at 53 k-points) on 16 vCPUs (AMD EPYC).", "Our DFT code, HSE06 single point with band energies (12 atoms, 36 k-points, bands at 3 k-points): 1.9 min on 32 vCPUs (AMD EPYC).", "Our DFT code, r²SCAN DFPT Γ-point phonons, permittivity and Born charges with their ground state (12 atoms, 48 k-points, further k-points of its own for the field's response): 46 s on 16 vCPUs (AMD EPYC).", "pydefect, finite-size charge corrections, 117 runs: 2 to 3 s each on 4 vCPUs, summing to 4.9 min.", "Our DFT code, r²SCAN DFPT permittivity and Born charges with their ground state (12 atoms, 48 k-points, further k-points of its own for the field's response): 35 s on 16 vCPUs (Intel Xeon).", "Our DFT code, RPA@r²SCAN dielectric matrix at one q-point with its ground state (12 atoms, 2 k-points, 1,538 empty bands, 150 eV screening cutoff): 26 s on 16 vCPUs (AMD EPYC).", "Our DFT code, DD-RSH-CAM single point (12 atoms, 36 k-points): 96 s on 32 vCPUs (AMD EPYC).", "Our DFT code, DD-RSH-CAM's screened stand-in single point with band energies (12 atoms, 36 k-points, bands at 3 k-points): 2.6 min on 32 vCPUs (Intel Xeon).", "Its runs, timed or not, include those on the perfect crystal, and any on an element, but not those behind its hull of competing phases."]}}